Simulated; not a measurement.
{"formula": "Y4Te3S4", "space_group": "C2/m", "property": "lattice thermal conductivity", "of": {"temperature_K": 300}, "method": {"name": "harmonic phonons by finite displacements in r²SCAN+rVV10", "program": "Our DFT code for the forces and phonopy 4.13 for the interpolation, with our own scripts for the force constants and sums", "known_error": "In our tests of r²SCAN, 11 of 136 crystals with a measured structure had an imaginary mode, and in 7 crystals whose lowest mode was at 20i to 73i cm⁻¹, VASP's lay within 9 cm⁻¹ of it."}, "notes": ["Wavevectors q are in the reciprocal axes of the conventional cell.", "The values leave out spin–orbit coupling.", "The remaining notes are on the crystal's structure and ground state.", "The gap in r²SCAN+rVV10 is typically 20 to 30% too narrow, by our tests."], "structure": {"cell": {"a": 6.714, "b": 13.805, "c": 6.7, "beta": 103.14}, "sites": [["Y", "8j", 0.2397, 0.3392, 0.7442], ["Te", "2a", 0, 0, 0], ["Te", "4i", 0.3674, 0, 0.6345], ["S", "4g", 0, 0.2826, 0], ["S", "4h", 0, 0.2115, 0.5]], "relaxed_in": "r²SCAN+rVV10", "starting_structure": "a calculated one, made by putting other elements into a structure from the Materials Project or the Crystallography Open Database and relaxing it with the learned potential PET-OMat"}, "values": {"conductivity_W_per_m_K": null}, "ground_state": {"method": "r²SCAN+rVV10", "program": "our DFT code", "energy_above_hull_meV_per_atom": 0, "magnetic_order": "none"}, "notes_on_the_results": {"notes": ["No conductivity was calculated, since the Boltzmann equation needs every phonon to be real.", "There are imaginary modes at 1 of the 6 wavevectors that were calculated. The lowest calculated mode is 8i cm⁻¹ at q = (1/2, 1/2, 1/2). It has 99% of its kinetic energy on Te. Te moves furthest. So the crystal would probably distort at 0 K, unless zero-point motion prevents it. Heat can make such a structure stable, which harmonic phonons can't show."]}, "run_times": {"this_property": ["Our DFT code, r²SCAN+rVV10 single point (11 atoms, 96 k-points): 18 s on 4 vCPUs (AMD EPYC).", "Our DFT code, r²SCAN+rVV10 single point, 89 runs: from 11 s (11 atoms, 96 k-points) to 26 s (22 atoms, 48 k-points) on 16 vCPUs (AMD EPYC), summing to 28 min.", "Our DFT code, r²SCAN DFPT permittivity and Born charges with their ground state (11 atoms, 60 k-points, 480-point k-mesh for the density and further k-points of its own for the field's response): 2.6 min on 16 vCPUs (AMD EPYC).", "phonopy, phonon spectrum and thermal properties from given force constants (11 atoms): 4 s on 4 vCPUs (AMD EPYC).", "phonopy, phonon density of states from given force constants (11 atoms): 3 s on 4 vCPUs (AMD EPYC).", "Together these used 8.3 vCPU-hours."]}}